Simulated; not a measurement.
{"formula": "Rb3Ba2NpTe6", "space_group": "C2/m", "property": "band gap", "method": {"name": "HSE06, without phonons or spin–orbit coupling", "program": "dft", "known_error": "We have no test on such magnets, and in our tests on four magnetic dioxides of actinides HSE06 missed the measured gap by 0.3 eV on average."}, "notes": ["Whether the gap is direct is judged in the zone of the magnetic cell, which is twice as large as the crystal's primitive cell and folds its bands.", "Spin–orbit coupling, which is left out, splits a partly filled f shell, and may change this gap markedly.", "The remaining notes are on the crystal's structure and ground state.", "A partly filled 5f shell has several states in r²SCAN, and a calculation can end in one that is up to 0.1 eV per atom above the lowest, with another gap and another ranking of the magnetic orders.", "The ground state's moments on neptunium are the spins alone, without the orbital moments that spin–orbit coupling brings. The real moments on neptunium, and their order, may be quite different, or they may vanish.", "r²SCAN+rVV10 can choose the wrong magnetic order, or give one to a crystal that really has none."], "caution": "Some of these results are doubtful; see the notes after them.", "structure": {"cell": {"a": 8.364, "b": 14.437, "c": 8.896, "beta": 108.31}, "sites": [["Rb", "2a", 0, 0, 0], ["Rb", "4g", 0, 0.323, 0], ["Ba", "4h", 0, 0.1652, 0.5], ["Np", "2d", 0, 0.5, 0.5], ["Te", "4i", 0.281, 0, 0.7165], ["Te", "8j", 0.2185, 0.3516, 0.7132]], "relaxed_in": "r²SCAN+rVV10", "starting_structure": "a calculated one from the Alexandria database"}, "values": {"band_gap_eV": 0.58, "gap_type": "indirect", "least_direct_gap_eV": 0.62, "band_gap_with_spin_orbit_eV": null}, "ground_state": {"method": "r²SCAN+rVV10", "program": "dft", "energy_above_hull_meV_per_atom": 77, "band_gap_eV": 0.33, "band_gap_with_spin_orbit_eV": 0.37, "magnetic_order": "antiferromagnetic"}, "notes_on_the_results": {"notes": ["HSE06's state is the lower of two that were found with the d or f orbitals filled differently, by 1 meV per atom.", "HSE06 with spin–orbit coupling isn't set up here for magnets. The change that the coupling makes in r²SCAN+rVV10 would leave a gap of 0.62 eV, but what it does to this partly filled shell there needn't hold in HSE06.", "The remaining notes are on the crystal's structure and ground state.", "The ground state's band edges weren't searched for again with spin–orbit coupling, so its gap with that may be too wide."]}, "run_times": {"this_property": ["HSE06 single point with band energies, 2 runs (24 atoms, 6 k-points, bands at 10 k-points, spin-polarised): 20 to 39 min each on 32 vCPUs (Intel Xeon).", "PBEsol+U single point, 2 runs (24 atoms, 4 k-points, spin-polarised): 41 s to 2.7 min each on 4 vCPUs (Intel Xeon).", "PBEsol+U single point (24 atoms, 4 k-points, spin-polarised): 3.0 min on 16 vCPUs (Intel Xeon).", "PBEsol+U search for the lowest filling of the orbitals (24 atoms, 4 k-points, spin-polarised, light settings): 2.1 min on 4 vCPUs (Intel Xeon).", "Together these used 33 vCPU-hours."]}}